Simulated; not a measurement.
{"formula": "LiMgF3", "space_group": "R3c", "property": "effective masses", "method": {"name": "r²SCAN without spin–orbit coupling or phonons, as the bare bands' conductivity masses, averaged over each edge's carriers at 300 K", "program": "The DFT code and BoltzTraP2 26.3.1", "known_error": "We have no test on bands as narrow as its holes', whose masses depend strongly on the functional, and whose real carriers often hop as small polarons, while in our tests the electrons' masses of 12 semiconductors were 8% off HSE06's."}, "notes": ["A carrier's mass is the harmonic mean over directions.", "The distance to the next band is the least at one k-point, among the states within 0.1 eV of the edge.", "The remaining notes are on the crystal's structure and ground state.", "The gap of a halide in r²SCAN is typically 25 to 35% too narrow, by our tests."], "structure": {"cell": {"a": 5.003, "c": 13.645}, "sites": [["Li", "6a", 0, 0, 0], ["Mg", "6a", 0, 0, 0.2069], ["F", "18b", 0.0304, 0.3532, 0.2792]], "relaxed_in": "r²SCAN", "starting_structure": "a calculated one, made by putting other elements into a structure from the Materials Project or the Crystallography Open Database and relaxing it with the learned potential PET-OMat"}, "values": {"electron_mass_mₑ": 0.62, "electron_density_of_states_mass_mₑ": 0.62, "effective_density_of_conduction_states_at_300_K_per_cm3": 1.2e+19, "conduction_bottom_at": "Γ", "distance_to_the_next_conduction_band_eV": 4.36, "hole_mass_mₑ": 7.5, "hole_masses_by_direction_mₑ": {"in the ab plane": 13, "along c": 4.2}, "hole_density_of_states_mass_mₑ": 10, "effective_density_of_valence_states_at_300_K_per_cm3": 8e+20, "valence_top_at": "Γ", "distance_to_the_next_valence_band_eV": 0.0}, "ground_state": {"method": "r²SCAN", "program": "dft", "energy_above_hull_meV_per_atom": 13, "magnetic_order": "none"}, "run_times": {"this_property": ["r²SCAN single point with band energies, 3 runs (10 atoms, 108 k-points): from 10 s (bands at 65 k-points) to 17 s (bands at 154 k-points) on 4 vCPUs (Intel Xeon), summing to 39 s.", "r²SCAN single point with band energies, 2 runs (10 atoms, 108 k-points, bands at 320 k-points): 8 to 9 s each on 16 vCPUs (Intel Xeon).", "BoltzTraP2, band interpolation and Boltzmann transport (10 atoms, 8 bands, 275 irreducible k-points): 16 s on 4 vCPUs (AMD EPYC).", "Together these used 8.2 vCPU-minutes."]}}